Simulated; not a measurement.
{"material": "amorphous SiO₂/largely crystalline HfO₂ with an oxide layer of 50% Ga and 50% Tc", "family": "dipole layers between amorphous silica and largely crystalline hafnia", "design": {"dopant": "Ga", "codopant": "Tc", "share": 50}, "added_cations_1e14_per_cm2": {"Ga": 3.63, "Tc": 3.63}, "method": "Learned potentials made this structure. NEP89 quenched the two films, and PET-MAD relaxed them, and then, with every mass set to 25 u, melted the middle of the stack at 5000 K, held it at 3200 K for 4.5 ps, cooled it to 1400 K in 9 ps and then to 100 K, and relaxed it. r²SCAN at 500 eV (PAW, Γ point, dipole correction) then relaxed it for up to 12 steps, towards 0.12 eV/Å. Atoms tagged 0 stayed where the potentials put them, and those tagged 2 moved as one body. The undoped stacks' and crystalline oxides' values were calculated beforehand in the DFT code, with the same PAW files. A threshold shift is the vacuum step of a blank, which is the same stack with a layer of HfO₂, less this stack's. In trials with Tc alone, no chain of bonds joined the silica to the hafnia in 8 of 11 cells. The shift of such a cell is that of two separate faces with the oxide between them, and not of a bonded gate stack.", "check_against_measurements": "This method missed its check: for six elements, differences between mean shifts were 0.32 V off, where 0.25 was allowed and predicting no change gives 0.44. That supports a large change's direction, and not its size. The other quantities are unchecked. No measured shift was compared for Ga. No measured shift was compared for Tc.", "limits": "There is no silicon channel, gate metal or fixed charge, and the layer was put at the interface by hand. The potentials have no explicit long-range electrostatics. PET-MAD's energies favour large dipoles more than r²SCAN's do, so it probably exaggerates differences between layers. The slab's free faces can set its gap. The melt's height is fixed by an assumed volume for each oxide, which the added thickness mostly repeats.", "note": "This is one small glass. Its step scatters from glass to glass by 0.6 to 1.2 V, depending on the layer, so only the mean of many is a prediction. A state's shares are as the DFT code divides it among the atoms, and another division would give other shares.", "zero_of_the_shifts": "The blank only adds HfO₂ to HfO₂, which should shift nothing, yet its vacuum step lies 0.26 ± 0.05 V from that of the stack with no layer, for an unknown cause. So the zero of these shifts is unsure by about that much, and those from the blank were mostly more negative than the measured ones. This layer's mean shift is negative from the blank and positive from the stack with no layer, so the calculation doesn't show which way it moves a threshold.", "threshold_shift_of_all_cells_V": {"mean": -0.066, "standard_error": 0.079, "cells": 108, "mean_from_the_stack_with_no_layer": 0.228}, "r2SCAN": {"vacuum_step_hafnia_less_silica_eV": 0.043, "slab_gap_eV": 0.414, "highest_filled_state_shares": {"Si": 0.0, "O": 0.95, "Hf": 0.05, "Tc": 0.0, "Ga": 0.0}, "lowest_empty_state_shares": {"Si": 0.02, "O": 0.5, "Hf": 0.0, "Tc": 0.48, "Ga": 0.0}, "threshold_shift_V": -1.291, "largest_force_left_eV_per_angstrom": 0.093, "dopants": {"Ga": {"effective_coordination_number": 3.67, "oxygen_bond_angstrom": 1.814, "share_of_its_oxygens_on_Si": 0.4, "share_of_its_oxygens_on_Hf": 0.33}, "Tc": {"effective_coordination_number": 4.04, "oxygen_bond_angstrom": 1.724, "share_of_its_oxygens_on_Si": 0.12, "share_of_its_oxygens_on_Hf": 0.18}}, "Si_O_Si_bridges": 43, "oxygens_on_one_Si": 10, "O_O_bonds": 0}, "structure_from_the_learned_potentials": {"cell_angstrom": [10.5, 10.5, 30.0], "elements": "Si O O O O O O Si O Si O O Si O Si Si O O O O O O O Si O Si Si Si O Si O O Si O Si O O O Si Si O O O O O O Si Si O O O O O O Si Si O O O O O Si Si O O O O Si O Si O Si Hf O O Hf O O Hf Hf Hf O O Hf O O Hf O O O O O O Hf Hf O O Hf O O O O O O O O Hf O O Hf O O Hf Hf O O Hf O O O O O O Hf O Hf O O O Hf O O O Hf Hf Hf Hf O O O O O Hf Hf O O O O O Tc O O O Tc O Ga O Ga O O O Ga Tc O Ga O O O O O O Tc", "tags": "1110101010101110100110010101011000111110100101100001110011010011010000012111122211122211212122121112111211122212212212112221211112122121212122221111111111111111111111111111", "positions_angstrom": [[7.496, 2.4, 15.164], [1.813, 0.816, 11.839], [7.808, 4.837, 12.499], [4.388, 4.452, 5.955], [2.441, 7.24, 11.687], [7.135, 4.186, 5.888], [4.178, 1.976, 12.142], [8.097, 5.47, 6.263], [7.878, 2.179, 11.729], [2.338, 1.19, 5.699], [6.378, 1.24, 9.721], [5.652, 2.505, 7.332], [5.374, 7.197, 9.494], [6.771, 6.396, 9.831], [8.364, 3.726, 11.448], [0.326, 8.301, 8.324], [8.628, 0.092, 10.33], [5.387, 7.601, 7.932], [7.51, 8.94, 6.866], [8.915, 3.114, 14.908], [9.544, 3.82, 17.758], [2.685, 3.723, 7.667], [7.8, 0.941, 7.456], [0.898, 3.962, 10.474], [9.202, 10.196, 5.31], [7.333, 0.818, 10.998], [0.176, 9.542, 5.642], [2.32, 6.81, 10.064], [9.549, 5.746, 5.562], [2.833, 1.981, 11.294], [8.222, 8.209, 11.447], [5.148, 8.707, 5.67], [6.307, 1.23, 8.104], [0.181, 9.492, 7.256], [0.736, 10.378, 12.583], [1.844, 5.92, 19.129], [9.561, 8.356, 9.285], [5.197, 4.846, 12.711], [7.331, 5.139, 8.98], [5.132, 10.328, 5.927], [7.755, 3.975, 9.966], [1.743, 5.409, 5.727], [5.978, 4.854, 8.169], [1.363, 5.5, 10.065], [0.517, 6.892, 7.534], [3.146, 1.778, 9.668], [6.533, 5.59, 13.268], [0.481, 6.482, 5.96], [0.49, 7.967, 5.174], [2.345, 2.781, 5.242], [3.814, 0.568, 5.382], [5.554, 8.368, 10.607], [1.674, 8.104, 9.3], [9.977, 3.915, 11.256], [2.765, 4.144, 6.097], [6.256, 7.944, 6.602], [8.829, 6.772, 16.782], [6.412, 7.236, 12.902], [8.501, 5.274, 7.838], [6.688, 10.163, 12.007], [6.557, 0.323, 5.264], [7.849, 10.387, 6.195], [6.668, 8.481, 11.817], [0.125, 9.382, 11.469], [1.267, 0.123, 5.07], [0.909, 2.932, 9.198], [5.297, 0.058, 7.552], [2.272, 2.344, 8.412], [1.971, 1.234, 7.283], [5.749, 4.013, 6.778], [7.004, 6.656, 5.983], [9.253, 9.144, 10.658], [10.001, 2.301, 24.495], [4.696, 0.641, 21.329], [6.951, 5.2, 18.715], [6.257, 5.841, 20.664], [7.252, 0.408, 21.274], [3.603, 4.05, 24.922], [2.161, 7.549, 23.4], [4.752, 5.798, 24.488], [0.687, 5.679, 20.817], [6.16, 8.162, 18.887], [10.111, 1.334, 19.662], [9.999, 5.8, 24.504], [6.001, 5.799, 22.903], [6.043, 0.548, 24.869], [8.591, 3.968, 19.391], [4.42, 5.701, 20.225], [8.851, 7.552, 24.93], [4.545, 2.798, 19.859], [8.855, 0.557, 24.93], [2.098, 0.794, 21.248], [8.852, 4.049, 24.925], [4.75, 9.296, 24.494], [5.822, 9.468, 20.811], [0.751, 9.294, 22.918], [5.828, 6.997, 16.457], [6.117, 4.842, 16.837], [9.049, 8.769, 15.287], [0.794, 4.052, 24.868], [6.889, 7.638, 21.24], [1.7, 7.451, 21.223], [7.434, 2.3, 19.166], [3.279, 9.297, 23.106], [3.623, 1.572, 17.187], [1.013, 7.985, 15.948], [10.431, 10.39, 18.386], [8.53, 2.302, 23.106], [0.795, 0.551, 24.868], [7.416, 7.551, 23.397], [5.688, 9.788, 16.6], [3.603, 7.549, 24.921], [10.002, 9.3, 24.506], [2.281, 8.112, 19.442], [8.529, 9.303, 23.119], [3.275, 5.799, 23.105], [3.305, 4.325, 19.25], [0.758, 2.3, 22.913], [2.043, 4.168, 21.212], [3.929, 8.975, 20.182], [0.749, 5.804, 22.917], [3.282, 2.298, 23.112], [6.044, 4.056, 24.869], [6.136, 2.058, 20.81], [3.604, 0.547, 24.925], [3.428, 0.838, 19.716], [9.343, 6.037, 19.82], [10.0, 3.89, 20.829], [0.187, 8.348, 18.831], [7.417, 0.552, 23.402], [7.107, 4.032, 21.183], [8.528, 5.802, 23.116], [6.043, 7.545, 24.864], [7.051, 0.896, 17.763], [7.414, 4.052, 23.397], [0.868, 2.329, 20.766], [4.75, 2.299, 24.501], [6.432, 2.339, 13.997], [6.004, 2.305, 22.918], [2.153, 2.53, 19.207], [0.793, 7.551, 24.878], [6.004, 9.295, 22.912], [2.165, 4.048, 23.396], [2.166, 0.548, 23.398], [3.616, 8.057, 17.635], [0.081, 5.504, 15.526], [1.989, 10.081, 18.836], [4.314, 4.59, 17.508], [3.274, 7.159, 14.443], [2.945, 8.151, 13.146], [8.397, 10.126, 18.214], [6.744, 2.903, 16.587], [1.618, 9.274, 13.538], [2.842, 2.183, 15.791], [3.874, 6.545, 9.682], [5.004, 3.131, 13.236], [2.54, 0.881, 14.793], [10.094, 3.852, 16.06], [3.917, 3.215, 14.881], [4.261, 9.134, 12.875], [6.607, 5.245, 14.877], [9.479, 7.095, 18.378], [5.305, 8.32, 17.4], [10.232, 7.173, 13.619], [9.5, 0.066, 15.216], [2.059, 3.407, 11.475], [1.366, 3.061, 16.12], [10.168, 0.515, 13.57], [7.864, 0.875, 15.716], [0.12, 0.494, 16.568], [5.586, 0.358, 19.05], [10.125, 7.275, 15.303]]}, "structure_after_r2SCAN": {"cell_angstrom": [10.5, 10.5, 30.0], "elements": "Si O O O O O O Si O Si O O Si O Si Si O O O O O O O Si O Si Si Si O Si O O Si O Si O O O Si Si O O O O O O Si Si O O O O O O Si Si O O O O O Si Si O O O O Si O Si O Si Hf O O Hf O O Hf Hf Hf O O Hf O O Hf O O O O O O Hf Hf O O Hf O O O O O O O O Hf O O Hf O O Hf Hf O O Hf O O O O O O Hf O Hf O O O Hf O O O Hf Hf Hf Hf O O O O O Hf Hf O O O O O Tc O O O Tc O Ga O Ga O O O Ga Tc O Ga O O O O O O Tc", "tags": "1110101010101110100110010101011000111110100101100001110011010011010000012111122211122211212122121112111211122212212212112221211112122121212122221111111111111111111111111111", "positions_angstrom": [[7.525, 2.804, 15.036], [1.93, 0.926, 11.731], [7.854, 5.001, 12.396], [4.388, 4.452, 5.955], [2.334, 7.282, 11.692], [7.135, 4.186, 5.888], [4.29, 2.147, 12.054], [8.097, 5.47, 6.263], [7.941, 2.278, 11.718], [2.338, 1.19, 5.699], [6.395, 1.31, 9.712], [5.652, 2.505, 7.332], [5.41, 7.266, 9.507], [6.782, 6.424, 9.827], [8.413, 3.824, 11.427], [0.326, 8.301, 8.324], [8.66, 0.203, 10.288], [5.387, 7.601, 7.932], [7.51, 8.94, 6.866], [8.939, 3.505, 14.711], [9.559, 4.306, 17.561], [2.685, 3.723, 7.667], [7.8, 0.941, 7.456], [0.937, 4.01, 10.442], [9.202, 10.196, 5.31], [7.378, 0.936, 10.979], [0.176, 9.542, 5.642], [2.332, 6.855, 10.049], [9.549, 5.746, 5.562], [2.939, 2.099, 11.228], [8.288, 8.358, 11.445], [5.148, 8.707, 5.67], [6.307, 1.23, 8.104], [0.181, 9.492, 7.256], [0.802, 10.579, 12.484], [1.907, 6.498, 18.924], [9.58, 8.405, 9.296], [5.239, 5.096, 12.539], [7.328, 5.162, 8.977], [5.132, 10.328, 5.927], [7.789, 4.005, 9.946], [1.743, 5.409, 5.727], [5.978, 4.854, 8.169], [1.402, 5.533, 9.988], [0.517, 6.892, 7.534], [3.231, 1.848, 9.616], [6.585, 5.789, 13.137], [0.481, 6.482, 5.96], [0.49, 7.967, 5.174], [2.345, 2.781, 5.242], [3.814, 0.568, 5.382], [5.662, 8.506, 10.518], [1.693, 8.136, 9.273], [10.028, 4.005, 11.234], [2.765, 4.144, 6.097], [6.256, 7.944, 6.602], [8.9, 7.202, 16.66], [6.46, 7.425, 12.835], [8.501, 5.274, 7.838], [6.722, 10.3, 11.988], [6.557, 0.323, 5.264], [7.849, 10.387, 6.195], [6.73, 8.643, 11.767], [0.206, 9.555, 11.387], [1.267, 0.123, 5.07], [0.92, 2.921, 9.211], [5.297, 0.058, 7.552], [2.272, 2.344, 8.412], [1.971, 1.234, 7.283], [5.749, 4.013, 6.778], [7.004, 6.656, 5.983], [9.312, 9.271, 10.63], [10.077, 2.917, 24.289], [4.767, 1.236, 21.111], [7.009, 5.736, 18.526], [6.33, 6.441, 20.482], [7.305, 1.02, 21.056], [3.679, 4.666, 24.716], [2.236, 8.164, 23.194], [4.827, 6.414, 24.282], [0.754, 6.285, 20.621], [6.245, 8.647, 18.646], [10.188, 1.904, 19.488], [10.075, 6.416, 24.297], [6.077, 6.415, 22.697], [6.119, 1.164, 24.663], [8.655, 4.535, 19.219], [4.509, 6.268, 20.009], [8.927, 8.167, 24.724], [4.618, 3.361, 19.619], [8.93, 1.173, 24.724], [2.178, 1.392, 21.036], [8.928, 4.665, 24.719], [4.825, 9.912, 24.287], [5.894, 10.055, 20.623], [0.826, 9.909, 22.712], [5.91, 7.426, 16.215], [6.169, 5.288, 16.708], [9.087, 9.201, 15.189], [0.87, 4.668, 24.662], [6.97, 8.245, 21.024], [1.788, 8.044, 21.011], [7.511, 2.851, 19.007], [3.354, 9.913, 22.9], [3.579, 2.004, 16.968], [1.049, 8.383, 15.855], [10.522, 10.938, 18.25], [8.606, 2.917, 22.9], [0.87, 1.166, 24.662], [7.492, 8.166, 23.19], [5.786, 10.233, 16.374], [3.678, 8.164, 24.714], [10.077, 9.916, 24.299], [2.384, 8.668, 19.238], [8.605, 9.918, 22.913], [3.351, 6.415, 22.898], [3.354, 4.898, 19.068], [0.833, 2.915, 22.706], [2.123, 4.776, 20.994], [4.031, 9.512, 19.979], [0.825, 6.419, 22.71], [3.357, 2.913, 22.905], [6.119, 4.671, 24.662], [6.193, 2.672, 20.637], [3.679, 1.162, 24.718], [3.497, 1.418, 19.51], [9.372, 6.62, 19.651], [10.09, 4.487, 20.614], [0.264, 8.901, 18.658], [7.493, 1.167, 23.196], [7.184, 4.633, 20.984], [8.604, 6.417, 22.909], [6.118, 8.161, 24.658], [7.153, 1.405, 17.653], [7.49, 4.668, 23.19], [0.944, 2.924, 20.566], [4.825, 2.914, 24.294], [6.45, 2.665, 13.888], [6.079, 2.921, 22.712], [2.212, 3.117, 18.989], [0.869, 8.167, 24.672], [6.08, 9.91, 22.705], [2.241, 4.664, 23.189], [2.242, 1.163, 23.191], [3.72, 8.555, 17.436], [0.087, 5.925, 15.3], [2.08, 10.634, 18.632], [4.352, 5.098, 17.296], [3.202, 7.297, 14.403], [2.89, 8.251, 13.082], [8.494, 10.603, 18.087], [6.793, 3.325, 16.451], [1.711, 9.508, 13.468], [2.793, 2.585, 15.572], [3.909, 6.643, 9.765], [5.019, 3.398, 13.112], [2.475, 1.287, 14.572], [10.083, 4.291, 15.867], [3.887, 3.61, 14.675], [4.277, 9.083, 12.707], [6.666, 5.513, 14.734], [9.485, 7.719, 18.241], [5.41, 8.764, 17.157], [10.305, 7.656, 13.496], [9.547, 0.488, 15.102], [2.133, 3.506, 11.422], [1.362, 3.521, 15.894], [10.239, 0.777, 13.417], [7.926, 1.297, 15.593], [0.188, 0.999, 16.4], [5.634, 0.875, 18.812], [10.157, 7.708, 15.188]]}, "run_times": ["melt and quench of 2 cells with the learned potential PET-MAD, 64 runs (172 atoms): 3,094 to 6,171 s each on 4 vCPUs (AMD EPYC, Intel Xeon).", "r²SCAN relaxation, 128 runs (172 atoms): 133 to 1,219 s each on 16 vCPUs (AMD EPYC, Intel Xeon).", "HSE06 single point, 4 runs (172 atoms): 680 to 1,584 s each on 16 vCPUs (AMD EPYC, Intel Xeon)."]}